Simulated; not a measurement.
{"series": "Water molecules in amorphous In–Ga–Zn oxide (In:Ga:Zn = 1:3:2)", "what_changes": "the site", "about": "These values are gathered from the members' own records, and the series may have further members that aren't given here. A pair of members is compared in the methods that have both. The methods disagree on it if two put it in opposite orders, each by more than any stated margin, and it's otherwise too close to tell if one is within that margin. Signs are counted likewise. A percentage is null where the mean size is within the margin. Agreement between methods doesn't show that they're right.", "quantities": [{"quantity": "the formation energy at charge 0, as two hydroxyls, in eV", "methods_and_checks": ["Plane-wave PAW DFT in our DFT code, in periodic amorphous cells of about 72 metal atoms that a learned potential quenched and r²SCAN relaxed. r²SCAN found the structures, and the hybrids are single points there. DD-PBE0 has 1/ε∞ of exact exchange, and HISS is a double range-separated hybrid. Each site is an O that was chosen beside its cell's widest void. \"HSE06, relaxed\" is no single point, but has each structure converged again in HSE06. At each charge DFT relaxed starting structures about the site. Where a first round of those gave a form of the wanted sort, with an even number of electrons, a learned potential proposed more. The lowest form of that sort was taken, which needn't be the lowest in the cell. Where hops were searched, it then settled, step by step, into any lower minimum that it reaches with its charge kept, either over less than 0.2 eV or, if that minimum is no hop away, by a way no higher than its lowest hop. The film wasn't annealed about it. Only the neutral molecule was searched, whole or split into two hydroxyls. For those, each H in turn was also tried on every O within 6 Å of the chosen one, so they needn't be neighbours. The first starts lay within about 3.5 Å of the chosen O, and were followed wherever they relaxed to. No dispersion correction was added, which would lower a molecule's energy in the film. Its turning and rattling are treated as harmonic vibrations, which is crude in a wide void. A formation energy counts from the free molecule at rest. A site that has no such form, as one that traps nothing, has no value. At 30 sites of ten such defects in three compositions, r²SCAN's search was repeated with up to twice the starts and other random shakes. Of their 55 forms, 51 kept their energy within 0.05 eV. The other four differed by 0.3 to 0.5 eV (20 to 35% of r²SCAN's mean gap), two each way, so a search can miss a lower form. In cells four times as large, relaxed again in r²SCAN at the lower cutoff and with no new search, 55 formation energies moved by 0.13 eV, and 39 levels by 0.12 (root mean squares; both about 9% of that gap). Those of charged added O, of two holes and of two trapped electrons moved by up to 0.5. At the same structures, 16 r²SCAN levels differed in VASP by 0.04 eV, and 47 formation energies by 0.08 (root mean squares; 3 and 6% of that gap). No energy or level of this defect in an amorphous film was compared with a measurement, so those and their trends with composition are unchecked. In crystals, the enthalpies of making Zn(OH)₂, GaOOH and In(OH)₃ from their metals' oxides and water vapour were compared with measured ones, at 298 K and with r²SCAN's harmonic modes. HSE06's were 20% off (0.14 eV for each H₂O; a root mean square), within our bar of 0.2 eV, DD-PBE0's 19%, HISS's 18% and r²SCAN's 6%. HSE06's changes between metals were off by 97% of the measured changes (0.2 eV), which misses our bar of 50%, mostly as it binds GaOOH's water too weakly. The other hybrids' were about as far off, and r²SCAN's by 25%."], "members": [{"member": "cell 1, site 150", "r²SCAN": -1.22, "HSE06": -0.82, "DD-PBE0": -0.84, "HISS": -0.89, "HSE06, relaxed": -0.81}, {"member": "cell 2, site 167", "r²SCAN": -1.46, "HSE06": -1.08, "DD-PBE0": -1.1, "HISS": -1.1, "HSE06, relaxed": -1.08}, {"member": "cell 3, site 118", "r²SCAN": -0.89, "HSE06": -0.4, "DD-PBE0": -0.38, "HISS": -0.25, "HSE06, relaxed": -0.43}, {"member": "cell 4, site 124", "r²SCAN": -0.79, "HSE06": -0.44, "DD-PBE0": -0.5, "HISS": -0.61, "HSE06, relaxed": -0.43}, {"member": "cell 5, site 132", "r²SCAN": -1.32, "HSE06": -0.87, "DD-PBE0": -0.83, "HISS": -0.64, "HSE06, relaxed": -0.87}, {"member": "cell 6, site 90", "r²SCAN": -0.89, "HSE06": -0.59, "DD-PBE0": -0.64, "HISS": -0.71, "HSE06, relaxed": -0.58}, {"member": "cell 7, site 107", "r²SCAN": -1.06, "HSE06": -0.76, "DD-PBE0": -0.84, "HISS": -1.03, "HSE06, relaxed": -0.77}, {"member": "cell 8, site 149", "r²SCAN": -1.5, "HSE06": -1.17, "DD-PBE0": -1.25, "HISS": -1.4, "HSE06, relaxed": -1.18}], "agreement": {"margin": 0.05, "all methods": {"on_each_member's_sign": {"agree": 8, "disagree": 0}, "on_each_pair's_order": {"agree": 20, "disagree": 5, "too_close_to_tell": 3}}, "HSE06 against r²SCAN": {"on_each_member's_sign": {"agree": 8, "disagree": 0}, "on_each_pair's_order": {"agree": 24, "disagree": 0, "too_close_to_tell": 4}, "mean_difference": 0.375, "mean_absolute_difference_as_percent_of_the_mean_size": 32.9, "mean_absolute_difference_in_changes_between_members_as_percent_of_their_mean_size": 25.0}, "DD-PBE0 against r²SCAN": {"on_each_member's_sign": {"agree": 8, "disagree": 0}, "on_each_pair's_order": {"agree": 22, "disagree": 1, "too_close_to_tell": 5}, "mean_difference": 0.344, "mean_absolute_difference_as_percent_of_the_mean_size": 30.1, "mean_absolute_difference_in_changes_between_members_as_percent_of_their_mean_size": 39.8}, "HISS against r²SCAN": {"on_each_member's_sign": {"agree": 8, "disagree": 0}, "on_each_pair's_order": {"agree": 20, "disagree": 5, "too_close_to_tell": 3}, "mean_difference": 0.312, "mean_absolute_difference_as_percent_of_the_mean_size": 27.4, "mean_absolute_difference_in_changes_between_members_as_percent_of_their_mean_size": 85.7}, "HSE06, relaxed against r²SCAN": {"on_each_member's_sign": {"agree": 8, "disagree": 0}, "on_each_pair's_order": {"agree": 24, "disagree": 0, "too_close_to_tell": 4}, "mean_difference": 0.372, "mean_absolute_difference_as_percent_of_the_mean_size": 32.6, "mean_absolute_difference_in_changes_between_members_as_percent_of_their_mean_size": 23.5}}}, {"quantity": "the formation energy at charge 0, as a whole molecule, in eV", "methods_and_checks": ["Plane-wave PAW DFT in our DFT code, in periodic amorphous cells of about 72 metal atoms that a learned potential quenched and r²SCAN relaxed. r²SCAN found the structures, and the hybrids are single points there. DD-PBE0 has 1/ε∞ of exact exchange, and HISS is a double range-separated hybrid. Each site is an O that was chosen beside its cell's widest void. \"HSE06, relaxed\" is no single point, but has each structure converged again in HSE06. At each charge DFT relaxed starting structures about the site. Where a first round of those gave a form of the wanted sort, with an even number of electrons, a learned potential proposed more. The lowest form of that sort was taken, which needn't be the lowest in the cell. Where hops were searched, it then settled, step by step, into any lower minimum that it reaches with its charge kept, either over less than 0.2 eV or, if that minimum is no hop away, by a way no higher than its lowest hop. The film wasn't annealed about it. Only the neutral molecule was searched, whole or split into two hydroxyls. For those, each H in turn was also tried on every O within 6 Å of the chosen one, so they needn't be neighbours. The first starts lay within about 3.5 Å of the chosen O, and were followed wherever they relaxed to. No dispersion correction was added, which would lower a molecule's energy in the film. Its turning and rattling are treated as harmonic vibrations, which is crude in a wide void. A formation energy counts from the free molecule at rest. A site that has no such form, as one that traps nothing, has no value. At 30 sites of ten such defects in three compositions, r²SCAN's search was repeated with up to twice the starts and other random shakes. Of their 55 forms, 51 kept their energy within 0.05 eV. The other four differed by 0.3 to 0.5 eV (20 to 35% of r²SCAN's mean gap), two each way, so a search can miss a lower form. In cells four times as large, relaxed again in r²SCAN at the lower cutoff and with no new search, 55 formation energies moved by 0.13 eV, and 39 levels by 0.12 (root mean squares; both about 9% of that gap). Those of charged added O, of two holes and of two trapped electrons moved by up to 0.5. At the same structures, 16 r²SCAN levels differed in VASP by 0.04 eV, and 47 formation energies by 0.08 (root mean squares; 3 and 6% of that gap). No energy or level of this defect in an amorphous film was compared with a measurement, so those and their trends with composition are unchecked. In crystals, the enthalpies of making Zn(OH)₂, GaOOH and In(OH)₃ from their metals' oxides and water vapour were compared with measured ones, at 298 K and with r²SCAN's harmonic modes. HSE06's were 20% off (0.14 eV for each H₂O; a root mean square), within our bar of 0.2 eV, DD-PBE0's 19%, HISS's 18% and r²SCAN's 6%. HSE06's changes between metals were off by 97% of the measured changes (0.2 eV), which misses our bar of 50%, mostly as it binds GaOOH's water too weakly. The other hybrids' were about as far off, and r²SCAN's by 25%."], "members": [{"member": "cell 1, site 150", "r²SCAN": -0.84, "HSE06": -0.49, "DD-PBE0": -0.52, "HISS": -0.58, "HSE06, relaxed": -0.49}, {"member": "cell 2, site 167", "r²SCAN": -0.55, "HSE06": -0.17, "DD-PBE0": -0.16, "HISS": -0.12, "HSE06, relaxed": -0.17}, {"member": "cell 3, site 118", "r²SCAN": -0.71, "HSE06": -0.33, "DD-PBE0": -0.34, "HISS": -0.34, "HSE06, relaxed": -0.34}, {"member": "cell 4, site 124", "r²SCAN": -0.63, "HSE06": -0.26, "DD-PBE0": -0.29, "HISS": -0.36, "HSE06, relaxed": -0.26}, {"member": "cell 5, site 132", "r²SCAN": -0.72, "HSE06": -0.4, "DD-PBE0": -0.42, "HISS": -0.44, "HSE06, relaxed": -0.4}, {"member": "cell 6, site 90", "r²SCAN": -0.64, "HSE06": -0.34, "DD-PBE0": -0.4, "HISS": -0.48, "HSE06, relaxed": -0.33}, {"member": "cell 7, site 107", "r²SCAN": -0.67, "HSE06": -0.35, "DD-PBE0": -0.38, "HISS": -0.43, "HSE06, relaxed": -0.37}, {"member": "cell 8, site 149", "r²SCAN": -0.17, "HSE06": 0.16, "DD-PBE0": 0.13, "HISS": 0.09, "HSE06, relaxed": 0.16}], "agreement": {"margin": 0.05, "all methods": {"on_each_member's_sign": {"agree": 7, "disagree": 1}, "on_each_pair's_order": {"agree": 19, "disagree": 1, "too_close_to_tell": 8}}, "HSE06 against r²SCAN": {"on_each_member's_sign": {"agree": 7, "disagree": 1}, "on_each_pair's_order": {"agree": 21, "disagree": 0, "too_close_to_tell": 7}, "mean_difference": 0.344, "mean_absolute_difference_as_percent_of_the_mean_size": 55.8, "mean_absolute_difference_in_changes_between_members_as_percent_of_their_mean_size": 17.7}, "DD-PBE0 against r²SCAN": {"on_each_member's_sign": {"agree": 7, "disagree": 1}, "on_each_pair's_order": {"agree": 19, "disagree": 1, "too_close_to_tell": 8}, "mean_difference": 0.319, "mean_absolute_difference_as_percent_of_the_mean_size": 51.7, "mean_absolute_difference_in_changes_between_members_as_percent_of_their_mean_size": 27.4}, "HISS against r²SCAN": {"on_each_member's_sign": {"agree": 7, "disagree": 1}, "on_each_pair's_order": {"agree": 19, "disagree": 1, "too_close_to_tell": 8}, "mean_difference": 0.284, "mean_absolute_difference_as_percent_of_the_mean_size": 46.0, "mean_absolute_difference_in_changes_between_members_as_percent_of_their_mean_size": 44.9}, "HSE06, relaxed against r²SCAN": {"on_each_member's_sign": {"agree": 7, "disagree": 1}, "on_each_pair's_order": {"agree": 21, "disagree": 0, "too_close_to_tell": 7}, "mean_difference": 0.341, "mean_absolute_difference_as_percent_of_the_mean_size": 55.4, "mean_absolute_difference_in_changes_between_members_as_percent_of_their_mean_size": 17.7}}}, {"quantity": "the energy of the lowest two hydroxyls over the lowest whole molecule's, in eV", "methods_and_checks": ["Plane-wave PAW DFT in our DFT code, in periodic amorphous cells of about 72 metal atoms that a learned potential quenched and r²SCAN relaxed. r²SCAN found the structures, and the hybrids are single points there. DD-PBE0 has 1/ε∞ of exact exchange, and HISS is a double range-separated hybrid. Each site is an O that was chosen beside its cell's widest void. \"HSE06, relaxed\" is no single point, but has each structure converged again in HSE06. At each charge DFT relaxed starting structures about the site. Where a first round of those gave a form of the wanted sort, with an even number of electrons, a learned potential proposed more. The lowest form of that sort was taken, which needn't be the lowest in the cell. Where hops were searched, it then settled, step by step, into any lower minimum that it reaches with its charge kept, either over less than 0.2 eV or, if that minimum is no hop away, by a way no higher than its lowest hop. The film wasn't annealed about it. Only the neutral molecule was searched, whole or split into two hydroxyls. For those, each H in turn was also tried on every O within 6 Å of the chosen one, so they needn't be neighbours. The first starts lay within about 3.5 Å of the chosen O, and were followed wherever they relaxed to. No dispersion correction was added, which would lower a molecule's energy in the film. Its turning and rattling are treated as harmonic vibrations, which is crude in a wide void. A formation energy counts from the free molecule at rest. A site that has no such form, as one that traps nothing, has no value. At 30 sites of ten such defects in three compositions, r²SCAN's search was repeated with up to twice the starts and other random shakes. Of their 55 forms, 51 kept their energy within 0.05 eV. The other four differed by 0.3 to 0.5 eV (20 to 35% of r²SCAN's mean gap), two each way, so a search can miss a lower form. In cells four times as large, relaxed again in r²SCAN at the lower cutoff and with no new search, 55 formation energies moved by 0.13 eV, and 39 levels by 0.12 (root mean squares; both about 9% of that gap). Those of charged added O, of two holes and of two trapped electrons moved by up to 0.5. At the same structures, 16 r²SCAN levels differed in VASP by 0.04 eV, and 47 formation energies by 0.08 (root mean squares; 3 and 6% of that gap). No energy or level of this defect in an amorphous film was compared with a measurement, so those and their trends with composition are unchecked. In crystals, the enthalpies of making Zn(OH)₂, GaOOH and In(OH)₃ from their metals' oxides and water vapour were compared with measured ones, at 298 K and with r²SCAN's harmonic modes. HSE06's were 20% off (0.14 eV for each H₂O; a root mean square), within our bar of 0.2 eV, DD-PBE0's 19%, HISS's 18% and r²SCAN's 6%. HSE06's changes between metals were off by 97% of the measured changes (0.2 eV), which misses our bar of 50%, mostly as it binds GaOOH's water too weakly. The other hybrids' were about as far off, and r²SCAN's by 25%."], "members": [{"member": "cell 1, site 150", "r²SCAN": -0.39, "HSE06": -0.33, "DD-PBE0": -0.33, "HISS": -0.31, "HSE06, relaxed": -0.33}, {"member": "cell 2, site 167", "r²SCAN": -0.91, "HSE06": -0.91, "DD-PBE0": -0.94, "HISS": -0.97, "HSE06, relaxed": -0.91}, {"member": "cell 3, site 118", "r²SCAN": -0.17, "HSE06": -0.07, "DD-PBE0": -0.04, "HISS": 0.09, "HSE06, relaxed": -0.09}, {"member": "cell 4, site 124", "r²SCAN": -0.16, "HSE06": -0.17, "DD-PBE0": -0.21, "HISS": -0.25, "HSE06, relaxed": -0.17}, {"member": "cell 5, site 132", "r²SCAN": -0.6, "HSE06": -0.47, "DD-PBE0": -0.41, "HISS": -0.21, "HSE06, relaxed": -0.46}, {"member": "cell 6, site 90", "r²SCAN": -0.25, "HSE06": -0.25, "DD-PBE0": -0.24, "HISS": -0.22, "HSE06, relaxed": -0.25}, {"member": "cell 7, site 107", "r²SCAN": -0.39, "HSE06": -0.42, "DD-PBE0": -0.46, "HISS": -0.6, "HSE06, relaxed": -0.4}, {"member": "cell 8, site 149", "r²SCAN": -1.33, "HSE06": -1.33, "DD-PBE0": -1.38, "HISS": -1.5, "HSE06, relaxed": -1.34}], "agreement": {"margin": 0.05, "all methods": {"on_each_member's_sign": {"agree": 7, "disagree": 1}, "on_each_pair's_order": {"agree": 21, "disagree": 2, "too_close_to_tell": 5}}, "HSE06 against r²SCAN": {"on_each_member's_sign": {"agree": 8, "disagree": 0}, "on_each_pair's_order": {"agree": 25, "disagree": 0, "too_close_to_tell": 3}, "mean_difference": 0.0312, "mean_absolute_difference_as_percent_of_the_mean_size": 7.9, "mean_absolute_difference_in_changes_between_members_as_percent_of_their_mean_size": 14.3}, "DD-PBE0 against r²SCAN": {"on_each_member's_sign": {"agree": 7, "disagree": 0, "too_close_to_tell": 1}, "on_each_pair's_order": {"agree": 24, "disagree": 0, "too_close_to_tell": 4}, "mean_difference": 0.0238, "mean_absolute_difference_as_percent_of_the_mean_size": 14.0, "mean_absolute_difference_in_changes_between_members_as_percent_of_their_mean_size": 23.9}, "HISS against r²SCAN": {"on_each_member's_sign": {"agree": 7, "disagree": 1}, "on_each_pair's_order": {"agree": 21, "disagree": 2, "too_close_to_tell": 5}, "mean_difference": 0.0288, "mean_absolute_difference_as_percent_of_the_mean_size": 30.7, "mean_absolute_difference_in_changes_between_members_as_percent_of_their_mean_size": 53.7}, "HSE06, relaxed against r²SCAN": {"on_each_member's_sign": {"agree": 8, "disagree": 0}, "on_each_pair's_order": {"agree": 26, "disagree": 0, "too_close_to_tell": 2}, "mean_difference": 0.0312, "mean_absolute_difference_as_percent_of_the_mean_size": 7.4, "mean_absolute_difference_in_changes_between_members_as_percent_of_their_mean_size": 13.2}}}]}